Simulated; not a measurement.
{"formula": "LaNiRuB2", "space_group": "I-4m2", "property": "optical response and colour of a metal", "method": {"name": "r²SCAN", "program": "dft", "known_error": "In our tests on 21 metals, its reflectance near 633 nm missed the measured one by 4 percentage points in the median, but by 19 to 28 in copper, TiN and AuAl₂, and in an earlier test by 38 in VN."}, "notes": ["The spectrum is that of independent particles, without local fields or spin–orbit coupling. The free electrons' damping isn't calculated, but taken as 0.1 eV. The transitions between bands are smeared by 0.1 eV, and their lifetimes, which would smooth peaks and dips, are left out.", "A reflectance is a flat surface's at normal incidence, and the colour is that of its mirror reflection in daylight. They and ε are means over polarisations. The film is free-standing and has that mean ε, and the sunlight is AM1.5G. The sphere is far smaller than the wavelength, and a value for a range is a mean over photon energy. The dip is the lowest clear local minimum from 390 to 750 nm, and its place is only rough.", "r²SCAN misplaces the f levels of La, so the transitions from or to them are unreliable.", "The lowest plasmon is taken as the first energy at which ε₁ rises through zero with an ε₂ under 2, or under 5 if that zero is sharp. The strongest peak of energy loss can lie far higher. Over 8 eV ε₁ often grazes zero, so the plasmon can be many eV wide, and another zero could have counted. Its energy hasn't been tested against measurement."], "structure": {"cell": {"a": 3.715, "c": 10.476}, "sites": [["La", "2a", 0, 0, 0], ["Ni", "2c", 0, 0.5, 0.25], ["Ru", "2d", 0, 0.5, 0.75], ["B", "4e", 0, 0, 0.3369]], "relaxed_in": "r²SCAN", "starting_structure": "a calculated one, made by putting other elements into a structure from the Materials Project or the Crystallography Open Database and relaxing it with the learned potential PET-OMat"}, "values": {"unscreened_plasma_energy_of_free_electrons_eV": 3.67, "least_unscreened_plasma_energy_over_polarisations_eV": 3.32, "polarisation_of_plasmon_and_onset": "along c", "lowest_plasmon_eV": 13.3, "interband_onset_eV": null, "reflectance_percent": {"450 nm": 45, "550 nm": 51, "633 nm": 50, "650 nm": 49}, "permittivity_at_633_nm": {"ε1": 8.8, "ε2": 22}, "dip_in_reflectance": {"wavelength_nm": 730, "reflectance_percent": 45}, "interband_ε2": {"0.5 eV": 36, "0.75 eV": 26, "1 eV": 24, "1.25 eV": 20, "1.5 eV": 16, "2 eV": 23, "3 eV": 13, "5 eV": 7.6}, "colour_CIELAB": {"L*": 77, "a*": -1, "b*": 6, "C*": 6}, "sunlight_absorbed_by_an_opaque_piece_percent": 48, "daylight_through_a_10_nm_film_percent": 23, "width_of_hyperbolic_range_eV": 0.0, "absorption_of_a_small_sphere_in_water_um2_per_um3": {"400 to 700 nm": 16, "700 to 1350 nm": 6.5}, "mean_interband_ε2_from_800_to_2500_nm": 24}, "ground_state": {"method": "r²SCAN", "program": "dft", "energy_above_hull_meV_per_atom": 11, "magnetic_order": "none"}, "notes_on_the_results": {"notes": ["The free electrons' plasma energy is 3.67 eV (3.3 across c and 4.3 along c). The plasmon is given for light polarised along c, where the crystal conducts best. That polarisation's ε₁ first rises through zero at 1.63 eV, but with an ε₂ of 9.3 that is too damped to count as a plasmon. The lowest zero that is sharp, or has little loss, is the plasmon at 13.30 eV.", "Up to 8 eV, the mean ε₂ of the transitions between bands has local peaks of 37 at 0.5 eV, 24 at 2.0 eV and 8.9 at 5.2 eV. For light polarised along c, the ε₂ of the transitions between bands is already over 1 at 0.3 eV, the lowest energy that is looked at, so no onset is given. A clear window, in which it stays under 1 just above the plasmon, is looked for only where the plasmon lies under 5 eV.", "At 633 nm, depending on the polarisation, it reflects 53% across c and 44% along c, a contrast of 9 points.", "Between 0.5 and 5 eV, a small sphere of it in water absorbs with its most prominent peak at 1.57 eV, where its cross-section for each volume is 9.6 μm² per μm³ and ε is −1.8 + 9.3i for the polarisation that absorbs most. By 5 eV that cross-section has risen further, to 48. The sphere's plasmon needs ε₁ near −3.5 and a small ε₂.", "From 2.94 eV to 4.83 eV, ε₁ is negative for one polarisation and positive for another, and that is the widest of several such stretches. But to count as hyperbolic it has to be larger in size than ε₂ in both, and no such range is 0.05 eV wide. Within that stretch it comes nearest at 4.20 eV, where ε is −1.9 + 9.0i across c and 4.1 + 7.2i along c."]}, "run_times": {"this_property": ["r²SCAN single point with independent-particle optics (5 atoms, 864 k-points, 72 bands, k·p interpolation between the k-points): 43 s on 4 vCPUs (AMD EPYC)."]}}